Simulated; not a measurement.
{"formula": "TiRuO4", "space_group": "Cmmm", "property": "optical response and colour of a metal", "method": {"name": "r²SCAN", "program": "dft", "known_error": "In our tests on 21 metals, its reflectance near 633 nm missed the measured one by 4 percentage points in the median, but by 19 to 28 in copper, TiN and AuAl₂, and in an earlier test by 38 in VN."}, "notes": ["The spectrum is that of independent particles, without local fields or spin–orbit coupling. The free electrons' damping isn't calculated, but taken as 0.1 eV. The transitions between bands are smeared by 0.1 eV, and their lifetimes, which would smooth peaks and dips, are left out.", "A reflectance is a flat surface's at normal incidence, and the colour is that of its mirror reflection in daylight. They and ε are means over polarisations. The film is free-standing and has that mean ε, and the sunlight is AM1.5G. The sphere is far smaller than the wavelength, and a value for a range is a mean over photon energy. The dip is the lowest clear local minimum from 390 to 750 nm, and its place is only rough.", "These are the figures of the magnetic order that is given, and can change much with that order. The plasma energy and colour can be far off if the moments are false.", "The remaining notes are on the crystal's structure and ground state.", "Without a U, r²SCAN can turn an insulating oxide or halide with moments into a metal.", "r²SCAN can give a metal moments that are too large, or that the real one lacks, and can choose the wrong order."], "caution": "Some of these results are doubtful; see the notes after them.", "values": {"unscreened_plasma_energy_of_free_electrons_eV": null, "polarisation_of_plasmon_and_onset": "none, as they are those of the mean ε", "lowest_plasmon_eV": null, "interband_onset_eV": 0.41, "reflectance_percent": {"450 nm": 29, "550 nm": 21, "633 nm": 32, "650 nm": 36}, "permittivity_at_633_nm": {"ε1": 1.4, "ε2": 5.8}, "dip_in_reflectance": {"wavelength_nm": 580, "reflectance_percent": 18}, "interband_ε2": {"0.5 eV": 1.7, "0.75 eV": 1.2, "1 eV": 3.9, "1.25 eV": 5.9, "1.5 eV": 9.7, "2 eV": 4.5, "3 eV": 7.7, "5 eV": 6.2}, "colour_CIELAB": {"L*": 54, "a*": 8, "b*": -10, "C*": 13}, "sunlight_absorbed_by_an_opaque_piece_percent": 68, "daylight_through_a_10_nm_film_percent": 69, "width_of_hyperbolic_range_eV": 0.0, "absorption_of_a_small_sphere_in_water_um2_per_um3": {"400 to 700 nm": 9.4, "700 to 1350 nm": 3.5}, "mean_interband_ε2_from_800_to_2500_nm": 4.3}, "structure": {"cell": {"a": 6.427, "b": 6.457, "c": 3.051}, "sites": [["Ti", "2a", 0, 0, 0], ["Ru", "2c", 0.5, 0, 0.5], ["O", "4h", 0.1941, 0, 0.5], ["O", "4i", 0, 0.3041, 0]], "relaxed_in": "r²SCAN", "starting_structure": "a calculated one from the Alexandria database"}, "ground_state": {"method": "r²SCAN", "program": "dft", "energy_above_hull_meV_per_atom": 62, "magnetic_order": "antiferromagnetic"}, "notes_on_the_results": {"notes": ["In this method it is a semimetal, whose few free carriers depend on how the Fermi level is smeared. Their plasma energy comes out about 0.5 eV (0.3 along a, 0.5 along b and 0.5 along c), which is too rough to count as a value, and the plasmon gets none either.", "Up to 8 eV, the mean ε₂ of the transitions between bands has local peaks of 14 at 1.7 eV, 8.3 at 3.3 eV and 8.0 at 4.7 eV. It first reaches 1 at 0.41 eV.", "At 633 nm, by axis, ε is 3.2 + 5.1i along a, 3.9 + 4.6i along b and −3.1 + 7.7i along c. Depending on the polarisation, it reflects 24% along a, 22% along b and 48% along c, a contrast of 26 points.", "Between 0.5 and 5 eV, a small sphere of it in water absorbs with its most prominent peak at 2.00 eV, where its cross-section for each volume is 20 μm² per μm³ and ε is −1.8 + 5.6i for the polarisation that absorbs most. By 5 eV that cross-section has risen further, to 44. The sphere's plasmon needs ε₁ near −3.5 and a small ε₂.", "From 7.68 eV to 8 eV, the highest that is looked at, ε₁ is negative for one polarisation and positive for another, and that is the widest of several such stretches. But to count as hyperbolic it has to be larger in size than ε₂ in both, and no such range is 0.05 eV wide. Within that stretch it comes nearest at 7.84 eV, where ε is −1.8 + 8.1i along a, 0.59 + 4.5i along b and −0.12 + 8.6i along c.", "The remaining notes are on the crystal's structure and ground state.", "Against the structure on which the magnetic orders were first compared, the lowest one's relaxation strains the crystal by up to 3.0%.", "The ground state leaves out spin–orbit coupling, which is strong on Ru, and can change or remove the moments, and with them the order and any gap."]}, "run_times": {"this_property": ["r²SCAN single point with independent-particle optics (12 atoms, 720 k-points, 63 empty bands, spin-polarised): 24 min on 16 vCPUs (AMD EPYC)."]}}